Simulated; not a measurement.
{"formula": "Th", "space_group": "Im-3m", "property": "plasma frequency and Fermi velocity", "method": {"name": "r²SCAN", "program": "The DFT code and BoltzTraP2 26.3.1", "known_error": "In our tests on 28 metals, its plasma frequencies missed the measured ones by 13% in the median and were mostly too high, most of all in the magnets Fe and FeSn, at 1.7 and 2.6 times the measured."}, "notes": ["BoltzTraP2 interpolated the bands from 511 irreducible k-points. The sums over the Fermi surface are at 300 K, without spin–orbit coupling. The plasma frequency is Drude's, unscreened. All electrons are taken to have one mean free path λ, which isn't calculated. Correlations that make electrons heavier are left out.", "The remaining notes are on the crystal's structure and ground state.", "A real form can lie above another if it is made at high pressure or temperature. DFT can also misrank two forms, as r²SCAN puts rutile above anatase, and hcp Co above bcc."], "values": {"plasma_frequency_eV": 6.34, "rms_fermi_velocity_1e5_m_per_s": 5.98, "resistivity_times_mean_free_path_1e-16_ohm_m2": 8.03}, "structure": {"cell": {"a": 4.019}, "sites": [["Th", "2a", 0, 0, 0]], "relaxed_in": "r²SCAN", "starting_structure": "a calculated one from the Materials Project"}, "ground_state": {"method": "r²SCAN", "program": "dft", "energy_above_hull_meV_per_atom": 163, "magnetic_order": "none"}, "notes_on_the_results": {"notes": ["On their own k-mesh, these sums have 1.40 states per eV and atom at the Fermi level.", "The remaining notes are on the crystal's structure and ground state.", "The crystal lies 163 meV per atom above another structure of this formula, a measured one (COD 9008485) in space group Fm-3m."]}, "run_times": {"this_property": ["r²SCAN single point with band energies, 5 runs (1 atom, 11×11×11 k-mesh): from 5 s (bands at 84 k-points) to 7 s (bands at 511 k-points) on 4 vCPUs (AMD EPYC), summing to 29 s.", "BoltzTraP2, band interpolation and Boltzmann transport, 3 runs (1 atom): from 8 s (3 bands, 84 irreducible k-points) to 12 s (4 bands, 511 irreducible k-points) on 4 vCPUs (AMD EPYC), summing to 29 s.", "Together these used 3.9 vCPU-minutes."]}}